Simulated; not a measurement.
{"formula": "LaYSc6", "space_group": "P-6m2", "property": "electric field gradients and quadrupole couplings", "method": {"name": "r²SCAN", "program": "dft", "known_error": "In our tests on 74 crystals, none a known magnet or with a U, 83 quadrupole couplings lay typically 10% from the measured ones, but small ones can be far off, and in four salts with nearly degenerate d orbitals Fe's Mössbauer splittings were mostly 1.6 to 3 times too large."}, "notes": ["The gradients are for atoms at rest. Vzz is the tensor's principal value of largest size. A coupling is the size of eQVzz/h, for the isotope's tabulated quadrupole moment Q (Stone, IAEA, INDC(NDS)-0833, 2021). A site's number counts its element's sites in the structure's order.", "The gradients are those of the magnetic state, whose order, uneven filling of the orbitals or slight distortion can give a site a gradient or an asymmetry that the structure's symmetry forbids. Where it makes a site's atoms differ, the largest is given. An NQR line leaves out the hyperfine field of that order, which would split it.", "The remaining notes are on the crystal's structure and ground state.", "r²SCAN can give a metal moments that are too large, or that the real one lacks, and can choose the wrong order."], "caution": "Some of these results are doubtful; see the notes after them.", "values": {"sites": {"La": {"Vzz_1e21_V_per_m2": 2.26, "asymmetry": 0.0, "isotope": "139La", "quadrupole_coupling_size_MHz": 11.2, "highest_NQR_line_MHz": 2.41}, "Y": {"Vzz_1e21_V_per_m2": 2.37, "asymmetry": 0.0}, "Sc1": {"Vzz_1e21_V_per_m2": -1.05, "asymmetry": 0.82, "Vzz_axis": "at right angles to c", "isotope": "45Sc", "quadrupole_coupling_size_MHz": 5.58, "highest_NQR_line_MHz": 1.11}, "Sc2": {"Vzz_1e21_V_per_m2": 0.73, "asymmetry": 0.03, "Vzz_axis": "along c", "isotope": "45Sc", "quadrupole_coupling_size_MHz": 3.89, "highest_NQR_line_MHz": 0.833}}}, "structure": {"cell": {"a": 6.839, "c": 5.438}, "sites": [["La", "1a", 0, 0, 0], ["Y", "1d", "1/3", "2/3", 0.5], ["Sc", "3j", 0.5047, 0.4953, 0], ["Sc", "3k", 0.8281, 0.1719, 0.5]], "relaxed_in": "r²SCAN", "starting_structure": "a calculated one from the Alexandria database"}, "ground_state": {"method": "r²SCAN", "program": "dft", "energy_above_hull_meV_per_atom": 53, "magnetic_order": "ferromagnetic"}, "notes_on_the_results": {"notes": ["At La and Y, a coarser mesh of k-points may change the gradient by up to a quarter, or by 0.04 × 10²¹ V/m² where it is small.", "Where the asymmetry is near 1, Vzz's sign and axis say little."]}, "run_times": {"this_property": ["r²SCAN single point with electric field gradients, 2 runs (8 atoms, spin-polarised): 48 s (1,200 k-points) and 58 s (2,160 k-points) on 16 vCPUs (AMD EPYC)."]}}